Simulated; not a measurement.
{"formula": "RbPb2UBr8", "space_group": "P2/m", "property": "Bader charges", "method": {"name": "r²SCAN+U (U = 1 eV on uranium), with Bader's analysis of the density", "program": "our DFT code", "known_error": "In our tests on over 100 crystals, our DFT code's and VASP's mean charges of an element differed by 0.01 e in the median, and by about 0.3 e at most, in perchlorates, where our DFT code's match a calculation with all the electrons."}, "notes": ["Sites are numbered by element in the order of the structure's list, and are given only where an element's atoms differ by 0.05 e or more.", "A Bader charge is not an oxidation state: in a salt it's usually smaller, and in an alloy it also counts how the atoms share the space.", "Our own script averages the atoms' charges, and gives any maximum of the density on a bond between two like atoms of a non-metal or metalloid to those atoms.", "The values leave out spin–orbit coupling.", "The remaining notes are on the crystal's structure and ground state.", "The ground state's moments on uranium are the spins alone, without the orbital moments that spin–orbit coupling brings. The real moments on uranium, and their order, may be quite different, or they may vanish.", "Without spin–orbit coupling, the gap in r²SCAN+U of a compound of Pb, Bi or Po can be far wider than the real one, as it is in PbTe and Bi₂Te₃.", "With spin–orbit coupling a gap in r²SCAN+U is usually too narrow, so it needn't be nearer the real one than the gap without.", "r²SCAN+U can choose the wrong magnetic order, or give one to a crystal that really has none."], "caution": "The crystal's structure or ground state is in some doubt; see the notes after the results.", "structure": {"cell": {"a": 6.905, "b": 9.329, "c": 7.321, "beta": 90.54}, "sites": [["Rb", "1a", 0, 0, 0], ["Pb", "2l", 0.5, 0.2468, 0.5], ["U", "1b", 0, 0.5, 0], ["Br", "2m", 0.2643, 0, 0.6214], ["Br", "2n", 0.2405, 0.5, 0.6663], ["Br", "4o", 0.2531, 0.2806, 0.156]], "relaxed_in": "r²SCAN+U (U = 1 eV on uranium)", "starting_structure": "a calculated one from the Alexandria database"}, "values": {"mean_charges_e": {"Rb": 0.85, "Pb": 1.24, "U": 2.04, "Br": -0.67}, "charges_of_unlike_sites_e": {"Br1": -0.63, "Br2": -0.68, "Br3": -0.69}, "mean_basin_volumes_Å3": {"Rb": 28.4, "Pb": 26.8, "U": 23.2, "Br": 43.4}}, "ground_state": {"method": "r²SCAN+U", "program": "our DFT code", "energy_above_hull_meV_per_atom": 58, "magnetic_order": "ferromagnetic", "kind_of_order_is_decided_in_this_method": false}, "notes_on_the_results": {"notes": ["The basins leave out 4% of the cell, where the density is under 0.001 electrons per bohr³.", "The remaining notes are on the crystal's structure and ground state.", "The magnetic order is undecided, since the lowest states are too close to rank with confidence.", "The gap depends on the order: in r²SCAN+U and on the same k-points, another state, with opposed spins and no net moment, has a gap that is 0.09 eV wider."]}, "run_times": {"this_property": ["Our DFT code, r²SCAN+U single point with Bader charges (12 atoms, 112 k-points, spin-polarised): 3.2 min on 16 vCPUs (Intel Xeon)."]}}